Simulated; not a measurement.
{"what": "The passage of one Y atom through monolayer 1H-WS₂ with O in place of one S of the upper face.", "series": ["Metals through monolayer 1H-WS₂ with O in place of one S of the upper face (the metal changes)", "Y through openings in monolayer 1H-WS₂ (the opening changes)", "Y through sheets with O in place of one chalcogen of the upper face (the sheet changes)"], "method": "Plane-wave PAW DFT in our DFT code, with a smooth cutoff about 540 eV, Gaussian smearing of 0.01 eV, a dipole correction and a search for lower electronic states at each minimum and top. Structures, and every value that names no other method, are from r²SCAN+rVV10 on Γ alone, at its own lattice constant. The values of HSE06+rVV10, rev-vdW-DF2, RPBE are single points at those structures, and not their own minima or saddles. HSE06's rVV10 has our DFT code's own fitted damping. RPBE has no dispersion. Each value under energies includes the change that r²SCAN+rVV10 gave on a Γ-centred 3×3 k-mesh. The periodic cell is neutral, with one guest, and the sheet free-standing, with no substrate, metal film or field. Energies are static, with no zero-point or thermal terms, and with collinear spin and no spin–orbit coupling.", "search": "The learned potential PET-MAD-S 1.6 proposed the structures: it dropped the atom on up to ten spots of each face (or of one, where they're alike) and put it at 16 random places in the sheet, all within 2.4 Å of the defect's middle, and relaxed 8 ways through, of which 2 had their minima relaxed in DFT. The minima and tops given here were then relaxed in r²SCAN+rVV10, with every atom free and the cell fixed, the tops by a climbing elastic band. The atom was also dropped into the widest channel in r²SCAN+rVV10 itself. The path is the lowest over all those hops, which may be joined through copies by symmetry. Hops that looked far lower than the highest weren't climbed. No path was tried on which the atom stays behind in place of one of the sheet's, so a lower route may exist.", "lab_check": "The barriers are unchecked, as we found no measured one for a metal's passage through a known opening. Against related measurements, mostly on supported sheets or bulk crystals, r²SCAN+rVV10 missed two of our marks. Taking a top under the free atom's energy plus 0.3 eV as passable, it gave 4 of 5 reported outcomes (3 of them inferred with DFT's help), but not the only one that was blocked, Au at bilayer silica. For K on graphene it gave a binding 46% (0.46 eV) stronger, and a height just over 7% lower, than those on graphite, against marks of 25% and 7%. It met our marks on 6 bond lengths in graphene's holes (1.2% off on average; 4 are EXAFS fits of N-doped carbon powders) and on adatoms' sites and magnetism (5 of 6 right, but not Co's site).", "known_errors": "The search can miss a lower path or minimum. A second one, with other random starts and twice the effort, moved 5 of 58 random cases' barriers by over 0.1 eV: one down by 0.4 eV (53%), and four up by 8 to 14%. Another learned potential led DFT to a barrier over 0.1 eV lower in 2 of 27 (by 4 to 5%), and to such a deeper minimum in 1 of 28 (by 7% of its binding). Cells about twice as large moved 10 barriers by 0.05 eV on average (1.5% of their mean, but 45% of the smallest), and their binding energies by up to 7%, though the cases that depend most on the k-mesh weren't among them. In 4 cases VASP, on the same structures, differed by up to 0.02 eV in the barrier (at most 8%) and up to 0.13 eV in the binding energy (29% of that one).", "definitions": "A minimum counts if the guest has pulled none of the sheet's atoms from its place and lies within 3.2 Å of the defect's axis, or else only where no other was found. A landing is the lowest such one that an atom dropped from that side relaxed into, which can lie within the sheet, or at which the proposed paths stopped at over 2.1 Å from the middle on that side, if the way from there has the same top. A barrier is the path's top over that landing, so it leaves out the energy to get away again afterwards. The binding energy is the free atom's and the empty sheet's, less that of the deepest minimum that counts, which needn't lie on the path. A height is over the sheet's middle plane, as that lies about the atom. The solid metal is hcp Y.", "empty_sheet": {"cell": "W27S53O1", "unstrained_lattice_constant_A": 3.17, "faces_are_alike": false, "widest_straight_channel_radius_to_the_nuclei_A": 1.78, "cell_moment_muB": {"r²SCAN+rVV10": 0.0, "HSE06+rVV10": 0.0, "rev-vdW-DF2": 0.0, "RPBE": 0.0}, "highest_filled_and_lowest_empty_level_from_the_upper_vacuum_eV": {"r²SCAN+rVV10": [-5.95, -4.04], "HSE06+rVV10": [-6.23, -3.89]}, "about": "This is the lowest form that was found from starts near the plain cut. One whose atoms have hopped to other sites could be lower.", "largest_move_as_the_opening_relaxed_A": 0.17}, "free_atom_moment_muB": {"r²SCAN+rVV10": 1.0, "HSE06+rVV10": 1.0, "rev-vdW-DF2": 1.0, "RPBE": 1.0}, "energies": {"barrier_from_above_eV": {"r²SCAN+rVV10": 6.16, "HSE06+rVV10": 6.26, "rev-vdW-DF2": 6.07, "RPBE": 6.18}, "barrier_from_below_eV": {"r²SCAN+rVV10": 4.91, "HSE06+rVV10": 4.72, "rev-vdW-DF2": 4.83, "RPBE": 5.15}, "binding_energy_eV": {"r²SCAN+rVV10": 3.21, "HSE06+rVV10": 3.37, "rev-vdW-DF2": 3.14, "RPBE": 2.25}, "top_over_the_free_atom_eV": {"r²SCAN+rVV10": 2.95, "HSE06+rVV10": 2.9, "rev-vdW-DF2": 2.93, "RPBE": 3.94}, "deepest_minimum_over_the_solid_metal_eV": {"r²SCAN+rVV10": 1.13}, "top_over_the_solid_metal_eV": {"r²SCAN+rVV10": 7.28}, "deepest_minimum_over_an_adatom_on_the_perfect_sheet_eV": {"r²SCAN+rVV10": -1.23, "HSE06+rVV10": -1.53, "rev-vdW-DF2": -1.21, "RPBE": -1.01}, "top_over_an_adatom_on_the_perfect_sheet_eV": {"r²SCAN+rVV10": 4.93, "HSE06+rVV10": 4.74, "rev-vdW-DF2": 4.86, "RPBE": 5.17}}, "agreement": {"barrier_from_above": "The 4 functionals span 0.19 eV (3% of r²SCAN+rVV10's value), and agree on the sign.", "binding_energy": "The 4 functionals span 1.12 eV (35% of r²SCAN+rVV10's value), and agree on the sign.", "top_over_the_free_atom": "The 4 functionals span 1.04 eV (35% of r²SCAN+rVV10's value), and agree on the sign."}, "rates": {"about": "log₁₀ of the passages a second of an atom at the upper landing, by Arrhenius's law with an assumed, and not calculated, attempt frequency of 10¹³ per second. It leaves out getting away on the far side, and the atom's leaving by easier ways.", "at_100_C": {"r²SCAN+rVV10": -70.2, "HSE06+rVV10": -71.5, "rev-vdW-DF2": -69.0, "RPBE": -70.5, "spread_in_decades": 2.6}, "at_400_C": {"r²SCAN+rVV10": -33.1, "HSE06+rVV10": -33.9, "rev-vdW-DF2": -32.4, "RPBE": -33.3, "spread_in_decades": 1.4}}, "landing_from_above": {"height_A": 2.61, "nearest_neighbours_A": {"O": [2.0], "S": [2.68, 2.69], "W": [2.98, 3.55, 3.57]}, "guest_hirshfeld_moment_muB": 0.39, "guest_bader_charge_e": 1.68, "sheet_bonds_opened": ["O–W from 2.06 to 3.10 Å"], "largest_move_of_a_sheet_atom_A": 0.81, "cell_moment_muB": {"r²SCAN+rVV10": 1.0, "HSE06+rVV10": 1.0, "rev-vdW-DF2": 1.0, "RPBE": 1.0}, "highest_filled_and_lowest_empty_level_from_the_upper_vacuum_eV": {"r²SCAN+rVV10": [-3.75, -3.45], "HSE06+rVV10": [-3.87, -3.35]}}, "landing_from_below": {"height_A": -3.5, "nearest_neighbours_A": {"S": [2.65, 2.66, 2.66], "W": [3.48]}, "guest_hirshfeld_moment_muB": 1.43, "guest_bader_charge_e": 1.12, "largest_move_of_a_sheet_atom_A": 0.07, "cell_moment_muB": {"r²SCAN+rVV10": 3.0, "HSE06+rVV10": 3.0, "rev-vdW-DF2": 3.0, "RPBE": 3.0}, "highest_filled_and_lowest_empty_level_from_the_upper_vacuum_eV": {"r²SCAN+rVV10": [-4.3, -4.07], "HSE06+rVV10": [-4.43, -3.94]}}, "top_of_the_path": {"height_A": 0.78, "nearest_neighbours_A": {"O": [2.01], "W": [2.55, 2.79, 3.04, 3.17], "S": [2.62, 2.74, 2.84, 2.91]}, "guest_hirshfeld_moment_muB": 0.18, "guest_bader_charge_e": 1.69, "sheet_bonds_opened": ["O–W from 2.06 to 4.26 Å", "S–W from 2.41 to 4.20 Å", "S–W from 2.40 to 3.04 Å", "S–W from 2.42 to 3.85 Å"], "sheet_bonds_made": ["S–W from 4.07 to 2.49 Å"], "largest_move_of_a_sheet_atom_A": 2.0, "cell_moment_muB": {"r²SCAN+rVV10": 1.0, "HSE06+rVV10": 1.0, "rev-vdW-DF2": 1.0, "RPBE": 1.0}, "highest_filled_and_lowest_empty_level_from_the_upper_vacuum_eV": {"r²SCAN+rVV10": [-5.19, -4.62], "HSE06+rVV10": [-5.44, -4.52]}, "energy_of_bending_the_sheet_alone_eV": 9.99}, "path": {"about": "From above to below, in r²SCAN+rVV10, without the finer mesh. Energies count from the landing from above, and the images' include the smearing's entropy.", "steps": [{"minimum_eV": 0.0, "height_A": 2.61, "nearest_neighbours_A": {"O": [2.0], "S": [2.68, 2.69], "W": [2.98, 3.55, 3.57]}}, {"hop": "climbed", "top_eV": 6.09, "images_height_A": [2.61, 2.52, 2.61, 2.21, 0.78, -0.13, -0.96, -0.33, -0.96], "images_eV": [0.0, 0.04, 0.01, 3.12, 6.09, 4.66, 4.32, 2.96, 4.32], "images_cell_moment_muB": [1.0, 1.0, 1.0, 1.0, 1.0, 1.0, 1.0, 1.0, 1.0], "its_dips_relaxed": [{"minimum_eV": 2.93, "height_A": -0.21, "nearest_neighbours_A": {"O": [2.24], "S": [2.54, 2.58, 2.6, 2.75], "W": [2.9, 3.12, 3.13, 3.18, 3.23, 3.37, 3.37]}}]}, {"minimum_eV": 4.32, "height_A": -0.96, "nearest_neighbours_A": {"O": [2.28], "S": [2.47, 2.49, 2.52, 2.85], "W": [2.86, 2.96, 3.08, 3.16, 3.59]}}, {"hop": "climbed", "top_eV": 4.68, "images_height_A": [-0.96, -0.5, -0.8, -1.44, -2.14, -2.25, -2.29, -3.06, -3.5], "images_eV": [4.32, 3.03, 2.89, 3.89, 4.68, 4.11, 3.68, 1.49, 1.27], "images_cell_moment_muB": [1.0, 1.0, 1.0, 1.0, 1.0, 1.0, 1.0, 1.0, 3.0], "its_dips_relaxed": [{"minimum_eV": 2.88, "height_A": -0.83, "nearest_neighbours_A": {"O": [2.48], "S": [2.48, 2.5, 2.52, 2.75], "W": [2.85, 3.22, 3.24, 3.32, 3.37, 3.37, 3.45]}}]}, {"minimum_eV": 1.27, "height_A": -3.5, "nearest_neighbours_A": {"S": [2.65, 2.66, 2.66], "W": [3.48]}}], "crosses_this_far_from_the_axis_A": 1.4, "higher_paths_tops_eV": [6.65]}, "structures": {"about": "Cartesian positions in Å, from r²SCAN+rVV10, of the guest and of 24 of the sheet's atoms about its way.", "cell": [[14.265, 8.236, 0.0], [-14.265, 8.236, 0.0], [0.0, 0.0, 17.0]], "empty": ["W 3.15 -1.82 -0.02", "W 1.52 0.88 -0.08", "S 3.10 0.01 1.53", "S 3.17 0.01 -1.59", "S -4.74 2.74 1.57", "W -1.52 0.88 -0.08", "O 0.00 0.00 1.01", "S 0.00 0.00 -1.73", "W -3.16 3.64 0.00", "S -1.55 2.68 1.53", "S -1.60 2.74 -1.59", "W 0.00 3.64 -0.02", "S 1.55 2.68 1.53", "S 1.60 2.74 -1.59", "W 3.16 3.64 0.00", "W -3.15 -1.82 -0.02", "S -1.54 -2.68 1.53", "S -1.57 -2.75 -1.59", "W 0.00 -1.76 -0.08", "S 1.54 -2.68 1.53", "S 1.57 -2.75 -1.59", "W -4.74 0.92 0.00", "S -3.10 0.01 1.53", "S -3.17 0.01 -1.59"], "landing_from_above": ["Y -0.80 0.48 2.66", "W 3.20 -1.85 -0.01", "W 1.60 0.83 0.07", "S 3.25 -0.03 1.58", "S 3.16 0.01 -1.55", "S -4.79 2.77 1.51", "W -1.72 1.00 -0.13", "O 0.57 -0.34 1.46", "S -0.03 0.02 -1.49", "W -3.22 3.68 -0.07", "S -1.64 2.77 1.53", "S -1.59 2.83 -1.64", "W -0.02 3.65 0.00", "S 1.51 2.67 1.63", "S 1.58 2.69 -1.51", "W 3.14 3.63 0.04", "W -3.17 -1.81 0.01", "S -1.56 -2.65 1.63", "S -1.54 -2.71 -1.51", "W 0.08 -1.80 0.07", "S 1.65 -2.80 1.58", "S 1.57 -2.75 -1.55", "W -4.79 0.95 -0.07", "S -3.21 0.04 1.53", "S -3.24 -0.03 -1.63"], "landing_from_below": ["Y -1.68 0.97 -3.58", "W 3.15 -1.82 -0.02", "W 1.53 0.90 -0.07", "S 3.10 0.01 1.54", "S 3.17 0.02 -1.59", "S -4.75 2.74 1.58", "W -1.53 0.88 -0.10", "O -0.01 0.00 0.98", "S 0.02 -0.01 -1.80", "W -3.18 3.64 0.00", "S -1.55 2.67 1.52", "S -1.60 2.76 -1.62", "W 0.02 3.64 -0.02", "S 1.56 2.68 1.55", "S 1.60 2.74 -1.60", "W 3.16 3.65 0.01", "W -3.14 -1.84 -0.02", "S -1.54 -2.69 1.55", "S -1.57 -2.76 -1.60", "W -0.01 -1.77 -0.07", "S 1.54 -2.69 1.54", "S 1.57 -2.76 -1.59", "W -4.74 0.93 0.00", "S -3.09 0.01 1.52", "S -3.19 0.00 -1.62"], "top_of_the_path": ["Y -0.62 0.94 1.12", "W 3.31 -1.88 -0.14", "W 1.91 0.75 -0.02", "S 3.45 -0.12 1.52", "S 3.33 -0.03 -1.71", "S -4.90 2.79 1.55", "W -3.16 1.08 1.06", "O 0.80 -0.47 1.34", "S 0.10 -0.01 -1.35", "W -3.27 3.81 0.06", "S -1.83 3.11 1.94", "S -1.60 2.57 -1.08", "W -0.01 3.75 0.16", "S 1.61 2.61 1.63", "S 1.53 2.70 -1.46", "W 3.16 3.61 0.02", "W -3.13 -1.76 0.33", "S -1.36 -2.75 1.67", "S -1.57 -2.60 -1.38", "W 0.24 -1.92 0.06", "S 1.83 -2.89 1.51", "S 1.64 -2.79 -1.65", "W -5.20 1.05 -0.28", "S -3.17 -0.52 2.60", "S -3.17 0.13 -1.10"]}, "run_times": ["relaxation with r²SCAN+rVV10 in our DFT code (3 atoms): 5 s on 8 vCPUs (AMD EPYC).", "starting structures, relaxed by the learned potential PET-MAD-S 1.6 (81 atoms): 51 s on 4 vCPUs (AMD EPYC).", "r²SCAN+rVV10 relaxations in our DFT code, with searches for lower electronic states, 13 runs (81 to 82 atoms): 87 to 3,626 s each on 16 vCPUs (AMD EPYC, AMD EPYC 9755, Intel Xeon, Intel Xeon Platinum 8488C).", "a search for resting places and paths, by the learned potential PET-MAD-S 1.6 (82 atoms): 2,090 s on 8 vCPUs (Intel Xeon).", "r²SCAN+rVV10 climbing elastic band in our DFT code, with a search for lower electronic states at its top, 3 runs (82 atoms): 3,867 to 5,733 s each on 16 vCPUs (Intel Xeon).", "single points in our DFT code, with searches for lower electronic states, by r²SCAN+rVV10, rev-vdW-DF2, RPBE, 5 runs (1 to 82 atoms): 76 to 2,643 s each on 16 vCPUs (AMD EPYC, Intel Xeon).", "HSE06+rVV10 single point in our DFT code, started from r²SCAN+rVV10's, with searches for lower electronic states, 3 runs (82 atoms): 34 to 78 s each on one H100.", "single points in our DFT code, with searches for lower electronic states, by r²SCAN+rVV10 (81 atoms): 860 s on 16 vCPUs (Intel Xeon).", "HSE06+rVV10 single point in our DFT code, started from r²SCAN+rVV10's, with searches for lower electronic states, 2 runs (1 to 81 atoms): 15 to 33 s each on one H200.", "r²SCAN+rVV10 relaxation of the solid metal in our DFT code (2 atoms): 49 s on 8 vCPUs (AMD EPYC)."]}